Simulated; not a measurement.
{"formula": "CsGa(SeO3)2", "space_group": "C2/m", "property": "spin–orbit splittings at the band edges", "method": {"name": "r²SCAN with spin–orbit coupling", "program": "dft", "known_error": "In our tests on 11 semiconductors with no atom heavier than tellurium, r²SCAN's split-off energies were typically 5% under the measured ones (in Carrier and Wei, arXiv:cond-mat/0403409), while its gaps are usually too narrow, and its spin splittings have had only one test against measurement (Sakano et al., arXiv:1205.3005)."}, "notes": ["The bands, and so the gap, were made self-consistent with spin–orbit coupling, with no atom moved.", "The crystal has an inversion, which with time reversal keeps every level twofold, so no band's spins are split.", "Coordinates of k are in the reciprocal axes of the conventional cell.", "The remaining notes are on the crystal's structure and ground state.", "The gap in r²SCAN is typically 20 to 30% too narrow, by our tests."], "structure": {"cell": {"a": 13.901, "b": 5.495, "c": 18.398, "beta": 107.7}, "sites": [["Cs", "2a", 0, 0, 0], ["Cs", "2d", 0, 0.5, 0.5], ["Cs", "4i", 0.0495, 0, 0.7073], ["Ga", "4i", 0.299, 0, 0.6347], ["Ga", "4i", 0.3433, 0, 0.1279], ["Se", "4i", 0.2061, 0, 0.4543], ["Se", "4i", 0.2359, 0, 0.9445], ["Se", "4i", 0.2418, 0, 0.2666], ["Se", "4i", 0.4454, 0, 0.8196], ["O", "4i", 0.1799, 0, 0.5396], ["O", "4i", 0.346, 0, 0.018], ["O", "4i", 0.3449, 0, 0.2355], ["O", "4i", 0.4207, 0, 0.7229], ["O", "8j", 0.0344, 0.2763, 0.8479], ["O", "8j", 0.1332, 0.242, 0.4109], ["O", "8j", 0.2258, 0.2595, 0.6721], ["O", "8j", 0.2429, 0.26, 0.1076]], "relaxed_in": "r²SCAN", "starting_structure": "a measured one from the Crystallography Open Database"}, "values": {"r²SCAN_gap_without_the_coupling_eV": 4.71, "r²SCAN_gap_with_the_coupling_eV": 4.71, "valence_top_at": "zone-boundary point k = (1, 0, 0)", "conduction_bottom_at": "Γ", "valence_spin_splitting_meV": 0, "valence_spin_splitting_coefficient_α_eV_Å": 0, "conduction_spin_splitting_meV": 0, "conduction_spin_splitting_coefficient_α_eV_Å": 0}, "ground_state": {"method": "r²SCAN", "program": "dft", "energy_above_hull_meV_per_atom": 0, "magnetic_order": "none"}, "notes_on_the_results": {"notes": ["Without the coupling, neither edge is a threefold level that lies clear of the other bands, so no split-off energy is given."]}, "run_times": {"this_property": ["r²SCAN+SOC single point with band energies (40 atoms, 15 k-points, with a search for the band edges over many further k-points): 41 s on 16 vCPUs (AMD EPYC)."]}}